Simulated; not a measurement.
{"formula": "PtO2", "space_group": "Pnnm", "property": "point defect", "of": {"defect": "interstitial Li"}, "method": {"name": "HSE06 supercell at one k-point, with the atoms held where r²SCAN left them after a search in PBEsol, and corrected for its size", "program": "VASP 6.6.1, with our DFT code for the band gap and the permittivities, and pydefect 0.10.1 for the correction", "known_error": "This sort of defect wasn't checked systematically, but donors' levels deeper than 0.1 eV were 0.3 eV from measured ones on average, and anion vacancies' 0.5 eV."}, "notes": ["Charges from +1 to −1 were calculated, in a supercell of 78 atoms whose images lie 9.6 Å apart. There, at one mean-value k-point, away from Γ, VASP relaxed eight defect structures with PBEsol, and then, with r²SCAN, the best at each charge that the defect held. A relaxation stops, often at its first step in the second functional, once it is predicted to gain under 4 meV more in the first or 8 meV in the second, and that gain is counted. One that runs out of steps may have up to 50 meV left. The size correction (after Kumagai and Oba) uses a static permittivity of 14.7 to 15.2 by axis.", "Only the nearest neighbours are listed, so longer bonds may be left out.", "The remaining notes are on the crystal's structure and ground state.", "The measured crystal that matches it was made under high pressure, and may be only metastable at normal pressure."], "caution": "Some of these results are doubtful; see the notes after them.", "structure": {"cell": {"a": 4.53, "b": 4.51, "c": 3.147}, "sites": [["Pt", "2a", 0, 0, 0], ["O", "4g", 0.2621, 0.3578, 0]], "relaxed_in": "r²SCAN", "starting_structure": "a measured one from the Crystallography Open Database"}, "values": {"host_band_gap_eV": 2.04, "stable_charges": [1, 0], "transition_levels": [{"charges": "+1/0", "above_valence_band_eV": null, "below_conduction_band_eV": null}]}, "ground_state": {"method": "r²SCAN", "program": "our DFT code", "energy_above_hull_meV_per_atom": 0, "magnetic_order": "none"}, "notes_on_the_results": {"notes": ["VASP then ran HSE06 on two of the defect's structures and on the perfect cell, with the atoms held. Those are the states that were stable in r²SCAN or might become so, and the hybrid hasn't tested any other charge. The valence-band top is the perfect cell's highest level, moved by r²SCAN's step from its k-point to the true top, and the gap of 2.0 eV is HSE06's by our DFT code. These values leave out spin–orbit coupling, which hardly changes the ground state's gap.", "A carrier is widely spread in the hybrid. In so small a cell its exchange with itself and the size correction then make its level too deep, so that isn't settled.", "As the Fermi level rises through the gap, the defect's charge goes from +1 to 0. (+1/0) isn't settled, and came out 1.78 eV above the valence-band top and 0.26 eV below the conduction-band bottom. No negative state was found to be stable in the gap.", "Counting from the valence-band top, the study from r²SCAN's energies, in the same gap, has (+1/0) not settled.", "At a charge of +1, it has 6 O at 1.91 to 2.08 Å. At a charge of 0, with one unpaired electron and 52% of the atoms' spin on seven Pt, it has 6 O at 1.91 to 2.08 Å.", "At a charge of 0 a carrier has a wide orbital, which in so small a cell gains up to 0.16 eV too much by exchange with itself, so it may be bound that much less.", "The remaining notes are on the crystal's structure and ground state.", "In our tests on compounds of Rh, Ir, Pd, Pt or Au with oxygen or a halogen, so narrow a gap in r²SCAN was typically 45 to 65% narrower than HSE06's, which may itself be too wide."]}, "run_times": {"this_property": ["Our DFT code, r²SCAN single point (6 atoms, 175 k-points): 6 s on 4 vCPUs (AMD EPYC).", "Our DFT code, HSE06 single point with band energies (6 atoms, 250 k-points, bands at 10 k-points): 53 s on 16 vCPUs (AMD EPYC).", "Our DFT code, r²SCAN single point with band energies (6 atoms, 441 k-points, bands at 4 k-points): 6 s on 4 vCPUs (AMD EPYC).", "Our DFT code, r²SCAN DFPT Γ-point phonons, permittivity and Born charges with their ground state (6 atoms, 350 k-points, further k-points of its own for the field's response): 16 s on 16 vCPUs (AMD EPYC).", "pydefect, finite-size charge corrections, 9 runs: 2 to 3 s each on 4 vCPUs, summing to 23 s.", "Its runs, timed or not, include those on the perfect crystal, and the semilocal search for the defect's structures."]}}